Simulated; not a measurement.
{"formula": "FeIn2SnO6", "space_group": "P1", "property": "relaxed structure and formation energy", "method": {"name": "r²SCAN+U (U = 2.5 eV on Fe)", "program": "dft", "known_error": "On oxides and halides with a U in our tests, it missed measured formation enthalpies by 0.03 eV per atom and volumes by 1% on average. Its competing phases and elements may have used any of our builds. Put on one zero, their energies agreed within 0.13 meV per atom in nine of ten, but about one magnetic run in fifty ended in another state."}, "notes": ["A learned potential took the relaxation's first steps, and DFT finished it. No distortion of lower symmetry was looked for, except any that an order of spins or orbitals brings, so the crystal may be unstable against one.", "The values with spin–orbit coupling rest on a further run, with no atom moved and the spins started along c. All the others leave it out.", "The hull is built from a list of measured and predicted phases of these elements, in the same method. Most of those were relaxed by a learned potential and then loosely by DFT, which in a few left the potential's cell as it was.", "The energies of the metals with a U, and of O₂, F₂ and Cl₂, each have a shift that is fitted to measured formation enthalpies.", "A label such as In1 counts that element's sites, in the structure's order.", "Our list of phases has no other structure of this formula, so none was compared.", "Its gap is called direct or indirect in the zone of the magnetic cell, which is twice as large as the crystal's primitive cell and folds its bands.", "In our tests on oxides, the gap in r²SCAN with a U missed measured ones by 0.5 eV on average, and was about as often too wide as too narrow.", "r²SCAN+U can choose the wrong magnetic order, or give one to a crystal that really has none."], "caution": "Some of these results are doubtful; see the notes after them.", "values": {"formation_energy_eV_per_atom": -1.821, "energy_above_hull_meV_per_atom": 27, "band_gap_eV": 0.29, "gap_is_direct": false, "least_direct_gap_eV": 0.32, "density_g_per_cm3": 6.8, "volume_Å3_per_atom": 12.21, "magnetic_order": "antiferromagnetic", "kind_of_order_is_decided_in_this_method": true, "net_moment_μB_per_formula_unit": 0.0, "formation_energy_with_spin_orbit_eV_per_atom": -1.818, "band_gap_with_spin_orbit_eV": 0.29, "dimensions_of_bonding": 3, "is_polar": true, "nearest_neighbours_Å": {"Fe–O": 2.03, "Sn–O": 2.04, "In–O": 2.11}, "neighbours": {"Fe": "6 O at 2.03 to 2.31 Å [FeO₆ octahedron, uneven bonds, angles 78 to 104°]", "In1 and In2": "6 O at 2.11 to 2.30 Å [InO₆ octahedron, angles 74 to 107°]", "Sn": "6 O at 2.04 to 2.14 Å [SnO₆ octahedron, angles 80 to 101°]", "O1, O3, O4, O5 and O6": "1 Sn at 2.04 to 2.11 Å, 2 In at 2.11 to 2.28 Å and 1 Fe at 2.13 to 2.31 Å", "O2": "1 Fe at 2.03 Å, 2 In at 2.13 and 2.30 Å and 1 Sn at 2.14 Å"}, "shortest_distances_of_other_pairs_Å": {"In–Sn": 3.03, "Fe–In": 3.09, "Fe–Sn": 3.83, "In–In": 3.88}, "lowest_mixture_of_other_formulas": [{"formula": "In2O3", "space_group": "Ia-3", "share_of_atoms": 0.5, "formation_energy_eV_per_atom": -1.94, "structure_is_from": "the Materials Project"}, {"formula": "SnO2", "space_group": "P4_2/mnm", "share_of_atoms": 0.3, "formation_energy_eV_per_atom": -1.968, "structure_is_from": "the Materials Project"}, {"formula": "Fe3O4", "space_group": "Imma", "share_of_atoms": 0.175, "formation_energy_eV_per_atom": -1.65, "structure_is_from": "the Materials Project"}, {"formula": "Fe", "share_of_atoms": 0.025}], "energy_above_that_mixture_meV_per_atom": 27}, "structure": {"cell": {"a": 5.393, "b": 5.43, "c": 5.7, "alpha": 91.18, "beta": 117.46, "gamma": 119.51}, "sites": [["Fe", "1a", 0, 0, 0], ["In", "1a", 0.4266, 0.2122, 0.6457], ["In", "1a", 0.4328, 0.714, 0.1537], ["Sn", "1a", 0.0103, 0.5049, 0.5211], ["O", "1a", 0.1948, 0.7901, 0.3282], ["O", "1a", 0.1985, 0.8964, 0.819], ["O", "1a", 0.4985, 0.6102, 0.8137], ["O", "1a", 0.5308, 0.4052, 0.3261], ["O", "1a", 0.9176, 0.1231, 0.3179], ["O", "1a", 0.918, 0.311, 0.8142]], "relaxed_in": "r²SCAN+U (U = 2.5 eV on Fe)", "before_relaxation": {"source": "a calculated one from the Alexandria database", "space_group": "P1", "cell": {"a": 5.464, "b": 5.495, "c": 5.783, "alpha": 91.05, "beta": 117.52, "gamma": 119.57}, "sites": [["Fe", "1a", 0, 0, 0], ["In", "1a", 0.4266, 0.212, 0.6441], ["In", "1a", 0.4309, 0.713, 0.1501], ["Sn", "1a", 0.0094, 0.5043, 0.5184], ["O", "1a", 0.1931, 0.7904, 0.3241], ["O", "1a", 0.1971, 0.8953, 0.8157], ["O", "1a", 0.499, 0.6104, 0.8112], ["O", "1a", 0.5278, 0.4026, 0.3223], ["O", "1a", 0.9168, 0.1222, 0.315], ["O", "1a", 0.9171, 0.3088, 0.8115]]}}, "notes_on_the_results": {"notes": ["Through its 6 O, Fe shares a face with 1 In, edges with 3 In, and corners with 3 In and 6 Sn. Through its 6 O, In1 shares a face with 1 Fe, edges with 3 Sn, and corners with 3 Fe and 6 In (In–O–In 126 to 131°). Through its 6 O, In2 shares a face with 1 Sn, edges with 3 Fe, and corners with 6 In (In–O–In 126 to 131°) and 3 Sn. Through its 6 O, Sn shares a face with 1 In, edges with 3 In, and corners with 6 Fe and 3 In.", "The formation energy is relative to Fe's fitted energy, tetragonal In, grey Sn and O₂'s fitted energy.", "The lowest calculated mixture of competing phases rests on the fitted energy of Fe, with which that metal's compounds are usually off by 0.1 eV for each of its atoms, and seldom by over 0.3. Alloys and other metal-rich compounds of Fe are left out in r²SCAN+U, and one of them might lower the mixture.", "Occupations of the d shells' natural orbitals, out of 1 for each spin, with U = 2.5 eV on Fe: Fe, majority 1.00 × 3, 0.99 × 2 and minority 0.98, 0.12, 0.07, 0.03 × 2.", "The electrons with a U may settle in several states, and this is the lowest that a search found in this cell.", "Spin–orbit coupling changes the gap by at most a third, and on average narrows the direct gaps by under a third of the least one, so the bands are taken not to be inverted by it."]}, "run_times": {"relaxation_and_ground_state": ["The learned potential PET-OMat, first guess at the structure, which DFT may not use (10 atoms): 10 s on 4 vCPUs (AMD EPYC).", "r²SCAN+U single point, 6 runs: from 18 s (20 atoms, 24 k-points, spin-polarised, light settings) to 54 s (10 atoms, 100 k-points, spin-polarised) on 4 vCPUs (AMD EPYC), summing to 3.5 min.", "r²SCAN+U single point, 14 runs (spin-polarised): from 17 s (10 atoms, 180 k-points, light settings) to 1.8 min (20 atoms, 196 k-points) on 16 vCPUs (AMD EPYC), summing to 7.1 min.", "r²SCAN+U search for the lowest filling of the orbitals, 2 runs (spin-polarised, light settings): 28 s (20 atoms, 12 k-points) and 52 s (10 atoms, 3×3×3 k-mesh) on 4 vCPUs (AMD EPYC).", "r²SCAN+U relaxation, 3 runs (10 atoms, spin-polarised): from 55 s (180 k-points, 7 steps) to 66 s (392 k-points, 2 steps) on 16 vCPUs (AMD EPYC), summing to 2.9 min.", "r²SCAN+U single point with band energies, 3 runs (20 atoms, spin-polarised): from 26 s (60 k-points, bands at 15 k-points) to 1.8 min (196 k-points, bands at 275 k-points) on 16 vCPUs (AMD EPYC), summing to 3.2 min.", "r²SCAN+U+SOC single point with band energies, 2 runs (20 atoms, 60 k-points): 4.5 min (bands at 15 k-points) and 32 min (with a search for the band edges over many further k-points) on 16 vCPUs (AMD EPYC).", "Together these used 14 vCPU-hours."]}}